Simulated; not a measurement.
{"reaction": "Fe(C6H6)(C4H6) → Fe(C4H6) + C6H6", "what": "Loss of C6H6 from (benzene)(butadiene)iron as a neutral molecule, in the gas", "ligands": {"C6H6": "benzene", "C4H6": "butadiene"}, "about": "Each species is calculated as one uncharged molecule in vacuum, in its lowest form found, whatever its form in a real solid, liquid or vapour. Molecules are chosen to fill series, and some have never been made.", "series": ["Loss of C6H6 from Fe(C6H6)Z (Z neutral) as a neutral molecule, in the gas"], "method": {"program": "The DFT code, in Gaussian basis sets, with all electrons and scalar relativity (X2C).", "structures": "Shapes, conformers and spins were searched with the learned potential OrbMol-v2. The lowest few of each spin were then relaxed in PBE0-D3(BJ), which also gave the harmonic vibrations. That used x2c-TZVPPall on C and H, and the energies' basis on other atoms.", "energies": "Single points on those structures, each with a search for lower electronic states, in x2c-TZVPPall (quadruple zeta from K on) with added diffuse functions, and with no counterpoise correction. Open shells are unrestricted, and so is a singlet where that lowers it. Each species has the spin that is lowest in ωB97M-V, which is the main method. ωB97M(2) is a double hybrid. Its second-order term can fail badly for a partly filled d shell, above all in the first row.", "CCSD(T)": "On restricted Hartree–Fock orbitals, in x2c-TZVPPall, plus MP2's change on going to x2c-QZVPPall with added diffuse functions. Hf to Hg instead have cc-pwCVTZ-PP and cc-pwCVQZ-PP, with core potentials. The valence is correlated, with any shells just under it, and the rest is frozen. It isn't extrapolated to a complete basis.", "thermal_terms": "An ideal gas at 1 bar, of rigid rotors with PBE0-D3(BJ)'s unscaled harmonic vibrations. The entropy of modes under about 100 cm⁻¹ is damped by Grimme's formula. Only one conformer counts, so entropies and free energies of floppy molecules are rough. All the methods share these terms, and the spin–orbit shift.", "charges_and_bond_orders": "Intrinsic charges and spin populations come from the DFT code's own form of intrinsic atomic orbitals, and bond orders are Wiberg–Mayer indices in similar orbitals.", "spin_orbit_coupling": "Only degenerate radicals' first-order lowering is counted, from their PBE0 orbitals, or for a free atom from the DFT code's built-in PBE atom."}, "check_against_measurements": "This reaction counts as unchecked, as the check had too few cases like it. On 25 measured binding enthalpies of neutral ligands (mostly CO on transition metals, and amines and ethers on group 13), ωB97M-V is off by a mean of 13 kJ/mol (12%), and misses the marks that were set beforehand.", "check_of_the_search": "Of 139 random reactions that were searched again, with 2.5 times the effort and other random starts, 0 of 263 species and 2 of 32 saddles came out over 4 kJ/mol lower. The largest fall in a barrier was 41 kJ/mol (13%). The reaction enthalpies moved by a mean of 0.1 kJ/mol (0.04%). That leaves out 1 whose repeat hadn't ended.", "doubts": ["Some of these results are doubtful; see the notes after them."], "products_less_reactants": {"enthalpy_at_298_K_kJ_per_mol": {"ωB97M-V": 167.5, "PBE0-D3(BJ)": 142.7, "r²SCAN-D4": 230.4, "ωB97M(2)": 462.6, "CCSD(T)": 281.3}, "agreement": "The 5 values agree on its sign. They span 320 kJ/mol, or 191% of ωB97M-V's.", "its_parts_kJ_per_mol": {"ωB97M-V electronic energy": 178.7, "spin–orbit shift": 0.0, "PBE0-D3(BJ) zero-point energy": -15.1, "heating to 298 K": 3.8}, "PBE0-D3(BJ)_entropy_at_298_K_J_per_mol_K": 204, "ωB97M-V_Gibbs_energy_at_1_bar_kJ_per_mol": {"298 K": 107, "500 K": 65, "700 K": 23}, "D3(BJ)_dispersion's_part_of_PBE0's_value_kJ_per_mol": 18.5}, "the_broken_bond_in_PBE0-D3(BJ)": {"ligand": "C6H6", "binds": "by 6 of its 6 possible donor atoms", "distances_Å": {"Fe–C": [2.055, 2.055, 2.057, 2.06, 2.074, 2.081]}, "sum_of_those_bonds'_orders": 1.82, "ligand's_intrinsic_charge_e": -0.22, "ligand's_Bader_charge_e": -0.23, "electronic_energy_to_part_the_unrelaxed_fragments_kJ_per_mol": 225, "their_relaxation_afterwards_kJ_per_mol": {"the rest": -60, "the ligand": -10}}, "ceilings_on_the_rate": {"method": "A rough ceiling, as no path was searched: the equilibrium constant, times the rate at which the two products would rejoin if every collision of hard spheres 5 Å across did so, and at most kT/h. A barrier to rejoining, a change of spin or the need to line up makes the real rate lower, perhaps by powers of ten. It's the forward rate alone, in the high-pressure limit, so a small molecule at a reactor's pressure can be far slower, and a surface far faster. The rates aren't checked against measurements, and an error of 10 kJ/mol changes one 8-fold at 300 °C. The methods share their entropies, whose error can be tenfold too, and isn't in the spread.", "200 °C": {"log10_of_the_rate_per_s": {"ωB97M-V": 2.0, "PBE0-D3(BJ)": 4.7, "r²SCAN-D4": -4.9, "ωB97M(2)": -30.6, "CCSD(T)": -10.6}, "spread_across_methods_in_powers_of_ten": 35.3, "in_ωB97M-V": {"set_by": "the products' parting", "ΔH_kJ_per_mol": 166, "log10_of_the_prefactor_of_exp(−ΔH/RT)_per_s": 20.4}}, "300 °C": {"log10_of_the_rate_per_s": {"ωB97M-V": 5.2, "PBE0-D3(BJ)": 7.5, "r²SCAN-D4": -0.5, "ωB97M(2)": -21.7, "CCSD(T)": -5.2}, "spread_across_methods_in_powers_of_ten": 29.2, "in_ωB97M-V": {"set_by": "the products' parting", "ΔH_kJ_per_mol": 165, "log10_of_the_prefactor_of_exp(−ΔH/RT)_per_s": 20.3}}, "400 °C": {"log10_of_the_rate_per_s": {"ωB97M-V": 7.4, "PBE0-D3(BJ)": 9.4, "r²SCAN-D4": 2.6, "ωB97M(2)": -15.5, "CCSD(T)": -1.4}, "spread_across_methods_in_powers_of_ten": 24.8, "in_ωB97M-V": {"set_by": "the products' parting", "ΔH_kJ_per_mol": 164, "log10_of_the_prefactor_of_exp(−ΔH/RT)_per_s": 20.2}}}, "species": [{"species": "Fe(C6H6)(C4H6)", "name": "(benzene)(butadiene)iron", "formula": "C10H12Fe", "spin": "singlet", "spins_tried": ["singlet", "triplet"], "starts_relaxed": {"by the learned potential": 38, "by DFT, until clearly higher": 3}, "in_PBE0-D3(BJ)": {"bonds_to_the_centre": [{"ligand": "C6H6", "count": 1, "binds": "by 6 of its 6 possible donor atoms", "distances_Å": {"Fe–C": [2.055, 2.055, 2.057, 2.06, 2.074, 2.081]}, "sum_of_those_bonds'_orders": 1.82, "ligand's_intrinsic_charge_e": -0.22}, {"ligand": "C4H6", "count": 1, "binds": "by 4 of its 4 possible donor atoms", "distances_Å": {"Fe–C": [1.989, 1.99, 2.042, 2.044]}, "sum_of_those_bonds'_orders": 1.97, "ligand's_intrinsic_charge_e": -0.53}], "angles_degrees": {"C4H6–Fe–C6H6": [174]}, "centre's_charge_e": {"intrinsic": 0.75, "Bader": 0.76}, "dipole_moment_D": 2.05, "highest_filled_level_eV": -5.34, "orbital_gap_eV": 5.1, "zero_point_energy_kJ_per_mol": 503.9, "entropy_at_298_K_J_per_mol_K": 390, "strongest_harmonic_infrared_bands_[cm⁻¹,km/mol]": [[482, 33], [544, 37], [823, 26], [3122, 58], [3199, 42]], "atoms_Å": "Fe 0.000 0.000 0.000; C 0.717 -1.877 -0.434; C 1.751 -1.072 0.093; C 1.580 -0.375 1.301; C 0.347 -0.449 1.980; C -0.675 -1.280 1.485; C -0.493 -1.978 0.276; H 0.834 -2.358 -1.394; H 2.650 -0.917 -0.485; H 2.351 0.300 1.646; H 0.177 0.151 2.865; H -1.644 -1.289 1.967; H -1.322 -2.521 -0.155; C 0.725 1.319 -1.382; C 0.034 1.963 -0.325; C -1.286 1.515 -0.081; C -1.757 0.477 -0.923; H 0.247 1.166 -2.343; H 1.796 1.486 -1.448; H 0.521 2.640 0.368; H -1.822 1.845 0.802; H -1.623 0.533 -1.998; H -2.670 -0.028 -0.622"}}, {"species": "Fe(C4H6)", "name": "(butadiene)iron", "formula": "C4H6Fe", "spin": "quintet", "⟨S²⟩_in_ωB97M-V": 6.048, "spins_tried": ["singlet", "triplet", "quintet"], "electronic_energies_of_other_low_spins_over_this_one_kJ_per_mol": {"broken-symmetry triplet (a mixture of spins, with ⟨S²⟩ = 2.30 in ωB97M-V)": {"ωB97M-V": 29.7, "PBE0-D3(BJ)": 51.7, "r²SCAN-D4": 36.1, "ωB97M(2)": 1.6}}, "starts_relaxed": {"by the learned potential": 90, "by DFT, until clearly higher": 4}, "in_PBE0-D3(BJ)": {"bonds_to_the_centre": [{"ligand": "C4H6", "count": 1, "binds": "by 4 of its 4 possible donor atoms", "distances_Å": {"Fe–C": [2.05, 2.05, 2.264, 2.264]}, "sum_of_those_bonds'_orders": 1.48, "ligand's_intrinsic_charge_e": -0.81}], "centre's_charge_e": {"intrinsic": 0.81, "Bader": 0.69}, "centre's_intrinsic_spin_population": 3.9, "dipole_moment_D": 0.96, "highest_filled_level_eV": -4.97, "orbital_gap_eV": 3.34, "zero_point_energy_kJ_per_mol": 223.6, "entropy_at_298_K_J_per_mol_K": 325, "strongest_harmonic_infrared_bands_[cm⁻¹,km/mol]": [[615, 102], [881, 46], [1181, 20], [1253, 24], [1516, 55]], "atoms_Å": "Fe 0.000 0.000 0.000; C 0.644 -1.855 -0.588; C 1.759 -1.412 0.199; C 2.253 -0.113 0.201; C 1.714 0.962 -0.582; H 0.268 -2.854 -0.406; H 0.614 -1.585 -1.647; H 2.074 -2.046 1.022; H 2.908 0.150 1.027; H 2.095 1.958 -0.396; H 1.513 0.784 -1.642"}}, {"species": "C6H6", "name": "benzene", "formula": "C6H6", "smiles": "c1ccccc1", "spin": "singlet"}], "notes_on_the_results": {"doubts": ["ωB97M-V's reaction energy is 114 kJ/mol below CCSD(T)'s 293 (both electronic), so the main value is unsure.", "The reaction energy by ωB97M(2) lies 232 kJ/mol outside the range of ωB97M-V, PBE0-D3(BJ) and r²SCAN-D4. Either side may be wrong, as where one determinant describes a species badly.", "CCSD(T) is unsure for Fe(C6H6)(C4H6), whose T1 diagnostic is 0.060.", "The DFT code warned of Fe(C6H6)(C4H6) in CCSD(T) (failed full ci check), so that method's value is less sure.", "CCSD(T) is unsure for Fe(C4H6), whose T1 diagnostic is 0.055."]}, "run_times": ["search over shapes, conformers and spins, with the learned potential OrbMol-v2, 3 runs (11 to 23 atoms): 19 to 195 s each on 4 vCPUs (AMD EPYC).", "PBE0-D3(BJ) relaxations and vibrations, in the DFT code (23 atoms): 1,047 s on 8 vCPUs (AMD EPYC).", "single points in four functionals, with PBE0's charges and bond orders, in the DFT code (23 atoms): 1,150 s on 8 vCPUs (AMD EPYC).", "PBE0-D3(BJ) relaxations and vibrations, in the DFT code, 2 runs (11 to 12 atoms): 37 to 903 s each on 4 vCPUs (AMD EPYC).", "single points in four functionals, with PBE0's charges and bond orders, in the DFT code, 3 runs (11 to 12 atoms): 59 to 522 s each on 4 vCPUs (AMD EPYC).", "CCSD(T) in a triple-zeta basis, and MP2 in a quadruple-zeta one, in the DFT code (23 atoms): 41 s on one H200.", "CCSD(T) in a triple-zeta basis, and MP2 in a quadruple-zeta one, in the DFT code, 2 runs (11 to 12 atoms): 21 to 625 s each on 16 vCPUs (AMD EPYC, Intel Xeon).", "PBE0-D3(BJ) single points of the two unrelaxed fragments, in the DFT code (11 atoms): 15 s on 8 vCPUs (AMD EPYC)."]}